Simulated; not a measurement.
{"formula": "RbMnF3", "space_group": "Pm-3m", "property": "relaxed structure and ground state", "method": {"name": "r²SCAN0", "program": "dft", "in_general": "The crystal is relaxed with density functional theory in a plane-wave PAW code, using r²SCAN0, a hybrid of r²SCAN with a quarter of exact exchange, with spin. DFT starts from a learned potential's guess (PET-MAD or PET-OMat) where that lies near the starting structure, and from the starting structure too where the guess goes far. A few collinear magnetic orders are tried wherever a moment survives, and the relaxation keeps the starting symmetry unless such an order lowers it. All this is at 0 K, for perfectly ordered crystals, without zero-point energy, spin–orbit coupling, a Hubbard U or long-range dispersion forces. Here r²SCAN relaxes each crystal first and searches its magnetic orders. r²SCAN0 then relaxes it again on a coarser k-mesh, and its energy is corrected to the usual mesh by the change that r²SCAN shows between the two. In HSE06, where we tested it, that leaves an error of about 2 meV per atom in an insulator, and up to 20 in a metal. Where both functionals give a crystal no moments and a gap of over 0.15 eV, and r²SCAN shows that the coarser mesh displaces its structure, that is corrected in the same way."}, "structure": {"cell": {"a": 4.213}, "sites": [["Rb", "1a", 0, 0, 0], ["Mn", "1b", 0.5, 0.5, 0.5], ["F", "3c", 0, 0.5, 0.5]], "relaxed_in": "r²SCAN0", "starting_structure": "a calculated one from the Materials Project", "before_relaxation": {"space_group": "Pm-3m", "cell": {"a": 4.232}, "sites": [["Rb", "1a", 0, 0, 0], ["Mn", "1b", 0.5, 0.5, 0.5], ["F", "3c", 0, 0.5, 0.5]]}}, "values": {"volume_Å3_per_atom": 14.96, "density_g_per_cm3": 4.38, "formation_energy_eV_per_atom": -3.191, "band_gap_eV": 6.82, "least_direct_gap_eV": 6.9, "magnetic_order": "antiferromagnetic", "net_spin_moment_μB_per_formula_unit": 0.0, "largest_atomic_spin_moment_μB": 4.29}, "notes_on_the_results": {"notes": ["Relaxed RbMnF₃: space group Pm-3m, 5 atoms in the primitive cell, 14.96 Å³ per atom, 4.38 g/cm³", "Neighbours: Rb has 12 F at 2.98 Å [RbF₁₂ cuboctahedron]. Mn has 6 F at 2.11 Å [MnF₆ octahedron]. F has 2 Mn at 2.11 Å (180° apart) and 4 Rb at 2.98 Å. The shortest Rb–Mn distance is 3.65 Å.", "Formation energy: −3.191 eV per atom, from bcc Rb (space group Im-3m), antiferromagnetic δ-Mn (space group Im-3m, not its usual form) and F₂ molecules.", "Magnetism: antiferromagnetic, with no net moment. Spins are opposed in all of the Mn–Mn pairs at 4.21 Å and in none at 5.96 Å. The spins form alternating (111) layers, 2.4 Å apart. The pairs that F bridges at over 140° are Mn–F–Mn at 4.21 Å (180°), all opposed. The moments within atomic spheres, whose radii are about 0.4 of each atom's shortest bond and so grow with it, are Mn ±4.29 μB. r²SCAN searched the magnetic orders from four collinear starts, and its best with opposed spins was then relaxed in r²SCAN0, as were parallel spins. In r²SCAN0 it lies 27 meV per Mn below them. In r²SCAN itself, the best order with opposed spins lies 46 meV per Mn below parallel spins.", "r²SCAN had relaxed the crystal to 15.18 Å³ per atom.", "Band gap (r²SCAN0): 6.82 eV, indirect. The least direct gap is 6.90 eV. That is in the zone of the magnetic cell, which is twice as large as the crystal's primitive cell and folds its bands. On this structure r²SCAN's gap is 3.72 eV, and its least direct gap is 3.83 eV."]}, "run_times": {"this_calculation": ["r²SCAN single point, 13 runs (spin-polarised): from 3 s (5 atoms, 108 k-points) to 18 s (10 atoms, 7×7×7 k-mesh) on 4 vCPUs, summing to 79 s.", "r²SCAN relaxation (5 atoms, 108 k-points, spin-polarised, 6 steps): 11 s on 4 vCPUs (AMD EPYC).", "r²SCAN0 single point, 5 runs (spin-polarised): from 7 s (5 atoms, 54 k-points) to 56 s (10 atoms, 3×3×3 k-mesh) on 16 vCPUs (AMD EPYC), summing to 1.8 min.", "PBEsol+U single point, 2 runs (spin-polarised): 2 s (5 atoms, 32 k-points) and 3 s (10 atoms, 16 k-points) on 4 vCPUs (AMD EPYC).", "r²SCAN0 relaxation, 2 runs (spin-polarised, 4 steps): 30 s (5 atoms, 54 k-points) and 41 s (10 atoms, 3×3×3 k-mesh) on 16 vCPUs (AMD EPYC).", "r²SCAN single point with band energies, 2 runs (10 atoms, 7×7×7 k-mesh, spin-polarised): 15 s (bands at 33 k-points) and 19 s (bands at 12 k-points) on 4 vCPUs (Intel Xeon).", "Together these used 56 vCPU-minutes."]}}